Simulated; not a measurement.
{"formula": "BiScO3", "space_group": "C2/c", "property": "point defect", "of": {"defect": "Sn on Bi's site"}, "method": {"name": "HSE06 supercell at one k-point, with the atoms held where r²SCAN left them after a search in PBEsol, and corrected for its size", "program": "VASP 6.6.1, with our DFT code for the band gap and the permittivities, and pydefect 0.10.1 for the correction", "known_error": "Twenty donors' levels were 0.13 eV from measured ones on average, but the eight deeper than 0.1 eV were 0.3 off and the worst 1.2."}, "notes": ["Only the nearest neighbours are listed, so longer bonds may be left out.", "In such a compound of Bi, HSE06's gap may be too wide as well as too narrow, and the levels' depths err with it.", "The remaining notes are on the crystal's structure and ground state.", "With spin–orbit coupling a gap in r²SCAN is usually too narrow, so it needn't be nearer the real one than the gap without."], "structure": {"cell": {"a": 9.889, "b": 5.834, "c": 10.063, "beta": 108.47}, "sites": [["Bi", "8f", 0.1354, 0.1826, 0.6337], ["Sc", "4c", 0.25, 0.25, 0], ["Sc", "4e", 0, 0.2479, 0.25], ["O", "8f", 0.0809, 0.182, 0.082], ["O", "8f", 0.1474, 0.0317, 0.8344], ["O", "8f", 0.1602, 0.4642, 0.3673]], "relaxed_in": "r²SCAN", "starting_structure": "a calculated one from the Materials Project"}, "values": {"host_band_gap_eV": 3.89, "stable_charges": [1, -1], "transition_levels": [{"charges": "+1/-1", "above_valence_band_eV": 2.39, "below_conduction_band_eV": 1.5}]}, "ground_state": {"method": "r²SCAN", "program": "our DFT code", "energy_above_hull_meV_per_atom": 25, "magnetic_order": "none"}, "notes_on_the_results": {"notes": ["Charges from +1 to −1 were calculated, in a supercell of 60 atoms whose images lie 9.9 Å apart. There, at one mean-value k-point, away from Γ, VASP relaxed eight defect structures with PBEsol, and then, with r²SCAN, the best at each charge that the defect held. A relaxation stops, often at its first step in the second functional, once it is predicted to gain under 4 meV more in the first or 8 meV in the second, and that gain is counted. One that runs out of steps may have up to 50 meV left. The size correction (after Kumagai and Oba) uses a static permittivity of 22 to 55 by axis. Of two sites it is on the one that is lowest at a charge of −1, by 0.00 eV in PBEsol. Its other charges were started only there, and on another site its levels may differ.", "VASP then ran HSE06 on three of the defect's structures and on the perfect cell, with the atoms held. Those are the states that were stable in r²SCAN or might become so, and the hybrid hasn't tested any other charge. The valence-band top is the perfect cell's highest level, moved by r²SCAN's step from its k-point to the true top, and the gap of 3.9 eV is HSE06's by our DFT code. These values leave out spin–orbit coupling, which narrows the ground state's gap by 0.28 eV.", "As the Fermi level rises through the gap, the defect's charge goes from +1 to −1. (+1/−1) lies 2.39 eV above the valence-band top and 1.50 eV below the conduction-band bottom. It takes more than one electron at once (negative U), and there the charge 0 lies 0.34 eV higher.", "Counting from the valence-band top, the study from r²SCAN's energies, in the same gap, has (+1/−1) at 2.35 eV.", "At a charge of −1, it has 4 O at 2.16 to 2.66 Å, where Bi had 4 O at 2.17 to 2.52 Å. At a charge of +1, it has 5 O at 2.03 to 2.15 Å, where Bi had 4 O at 2.17 to 2.52 Å, and 3 O atoms have moved 0.6 to 0.7 Å off their sites.", "The remaining notes are on the crystal's structure and ground state.", "The crystal's relaxation began in space group Cc with 20 atoms in the primitive cell, and ended within 0.03 Å of the higher symmetry of space group C2/c.", "Without spin–orbit coupling, a wide gap in r²SCAN of an oxide of Bi is typically within about 10% of the measured edge of absorption."]}, "run_times": {"this_property": ["Our DFT code, r²SCAN single point (20 atoms, 32 k-points): 11 s on 4 vCPUs (AMD EPYC).", "Our DFT code, r²SCAN single point (20 atoms, 192 k-points): 18 s on 16 vCPUs (AMD EPYC).", "Our DFT code, HSE06 single point with band energies (20 atoms, 24 k-points, bands at 1 k-point): 76 s on 16 vCPUs (AMD EPYC).", "Our DFT code, r²SCAN single point with band energies (20 atoms, 64 k-points, bands at 4 k-points): 17 s on 4 vCPUs (AMD EPYC).", "Our DFT code, r²SCAN DFPT Γ-point phonons, permittivity and Born charges with their ground state (20 atoms, 32 k-points, further k-points of its own for the field's response): 2.5 min on 4 vCPUs (AMD EPYC 9R45).", "Our DFT code, r²SCAN DFPT Γ-point phonons with their ground state (20 atoms, 147 k-points): 7 s on one H100 GPU.", "pydefect, finite-size charge corrections, 9 runs: 2 to 3 s each on 4 vCPUs, summing to 24 s.", "Its runs, timed or not, include those on the perfect crystal, and the semilocal search for the defect's structures."]}}